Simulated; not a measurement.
{"formula": "Hf3Zr2Fe2", "space_group": "C2/m", "property": "surface energy and work function", "of": {"face": "(1 0 0)", "terminations": ["Hf, with Hf at 1.15 Å and Zr at 1.59 Å beneath it as cut", "Hf, with Zr at 0.44 Å beneath it as cut"]}, "method": {"name": "r²SCAN on a slab", "program": "dft", "known_error": "In our r²SCAN tests on four faces of Fe and Ni, work functions were 0.25 to 1.0 eV too low, and Fe's mean surface energy matched measurement; other magnets' are untested."}, "notes": ["The slab was started in the crystal's magnetic order, and no other was tried at the face.", "The surface stress is rough: in our test on one face of a metal, it went from 0.8 to 1.9 N/m with the mesh and the thickness.", "The moments are sizes, for each element's outermost atoms, however deep those lie. Each is within a sphere whose radius is about 0.4 of its atom's shortest bond, so a change in that bond at the face changes the value by that alone.", "The cut breaks 25.8 Hf–Zr (3.22 to 3.36 Å), 7.4 Hf–Fe (2.66 Å) and 7.4 Hf–Hf (3.17 to 3.26 Å) bonds per nm², for the two new faces together.", "The slab's two sides differ, so its energy and stress are their means, and any pair of numbers is in the order of the terminations.", "The slab is bare and stoichiometric. A learned potential (PET-OMat) chose its cut and starting positions, from which r²SCAN relaxed it, with its middle held. A reconstruction may have been missed, and no other thickness was tried.", "The values leave out spin–orbit coupling.", "The remaining notes are on the crystal's structure and ground state.", "r²SCAN puts the magnetic metals Cr, Fe and Co too low in energy beside many of their compounds, so one that has been made can seem unstable, most of all where that element is among its competing phases.", "r²SCAN can give a metal moments that are too large, or that the real one lacks, and can choose the wrong order."], "structure": {"cell": {"a": 10.949, "b": 3.275, "c": 8.273, "beta": 115.11}, "sites": [["Hf", "2a", 0, 0, 0], ["Hf", "4i", 0.1163, 0, 0.4339], ["Zr", "4i", 0.3393, 0, 0.1834], ["Fe", "4i", 0.323, 0, 0.7614]], "relaxed_in": "r²SCAN", "starting_structure": "a calculated one from the Alexandria database", "slab": {"atoms": 21, "thickness_A": 14.9, "surface_cell": {"a": 3.28, "b": 8.27, "gamma": 90.0}}}, "values": {"mean_surface_energy_J_per_m2": 1.8, "work_function_eV": [3.42, 3.82], "mean_tensile_surface_stress_averaged_over_directions_N_per_m": 1.3, "outer_atoms_move_out_from_slab_middle_A": [{"Hf": -0.24}, {"Hf": -0.04}], "moment_within_spheres_of_topmost_atoms_μB": [{"Fe": 0.93}, {"Fe": 2.44}], "their_moment_within_spheres_in_the_crystal_μB": [{"Fe": 1.14}, {"Fe": 1.14}]}, "ground_state": {"method": "r²SCAN", "program": "dft", "energy_above_hull_meV_per_atom": 95, "magnetic_order": "antiferromagnetic"}, "notes_on_the_results": {"notes": ["Another cut of this face gives 1.78 J/m²."]}, "run_times": {"this_property": ["The learned potential PET-OMat, first guess at the structure, which DFT may not use (7 atoms): 9 s on 4 vCPUs (AMD EPYC).", "The learned potential PET-OMat, screening and relaxations of candidate slabs, 3 runs (at most 96 atoms): from 22 s (1 face) to 2.8 min (15 faces) on 16 vCPUs (AMD EPYC), summing to 3.8 min.", "r²SCAN relaxation in a fixed cell, 6 runs (spin-polarised, cell with vacuum): from 3.0 min (14 atoms, 55 k-points, 6 steps) to 27 min (42 atoms, 33 k-points, 12 steps) on 16 vCPUs (Intel Xeon), summing to 51 min.", "r²SCAN single point, 9 runs (spin-polarised): from 3.1 min (14 atoms, 119 k-points, cell with vacuum) to 11 min (42 atoms, 68 k-points, cell with vacuum) on 16 vCPUs, summing to 50 min.", "Together these used 28 vCPU-hours.", "These runs were for 5 cuts of its faces together."]}}